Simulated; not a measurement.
{"formula": "MoF5", "space_group": "C2/m", "property": "an error bar on a formation energy", "method": {"name": "BEEF-vdW's ensemble, starting from the crystal as relaxed in r²SCAN+U+rVV10 (U = 2.7 eV on Mo)", "program": "VASP 6.6.1", "settings": {"compare": "elements"}, "run_in": "BEEF-vdW", "as_run": ["Energies in BEEF-vdW, by VASP. Each spread is one standard deviation over its ensemble of functionals, with the structures and densities held.", "The crystal was relaxed again in BEEF-vdW, from its ground state's magnetic order, and its volume grew by 19.1%."], "by_quantity": ["formation energy: BEEF-vdW, with its ensemble's spread"], "in_general": "The crystal, its elements and competing phases are relaxed in BEEF-vdW, which has an ensemble of variants (Wellendorff et al., 2012). All variants are GGAs with the same dispersion, so their spread misses shared errors. Of our 124 nonmagnetic compounds, 65% had a measured enthalpy within one spread. BEEF-vdW's formation enthalpies averaged 0.18 eV per atom too shallow for insulators, 0.12 for carbides, nitrides and borides, and about right for intermetallics. VASP gives the energies, their parts, forces and stresses, and ASE makes the ensemble's members from the parts. Our own scripts step the structures to their minima, take differences between phases, and work out the members' spread and shares."}, "notes": ["Energies in BEEF-vdW, by VASP. Each spread is one standard deviation over its ensemble of functionals, with the structures and densities held.", "It wasn't set against any competing phase.", "BEEF-vdW is run without the Hubbard U that the ground state had on Mo, so a partly filled shell's gap may shrink or close.", "All the ensemble's functionals are GGAs, so its spread leaves out what a U or exact exchange would do to d or f electrons with moments. Our 124 test compounds had no moments."], "caution": "Some of these results are doubtful; see the notes after them.", "values": {"formation_energy_in_BEEF-vdW_in_eV_per_atom": "-2.567 (relaxed again to a c axis 9% longer than its ground state's)", "spread_of_the_formation_energy_over_BEEF-vdW's_ensemble_in_eV_per_atom": "0.205 (relaxed again to a c axis 9% longer than its ground state's)"}, "structure": {"cell": {"a": 9.359, "b": 14.082, "c": 4.917, "beta": 98.99}, "sites": [["Mo", "4g", 0, 0.207, 0], ["Mo", "4i", 0.2605, 0, 0.7447], ["F", "4i", 0.1286, 0, 0.4309], ["F", "4i", 0.3427, 0, 0.1045], ["F", "8j", 0.1118, 0.1879, 0.332], ["F", "8j", 0.118, 0.2967, 0.8776], ["F", "8j", 0.1275, 0.1025, 0.8697], ["F", "8j", 0.1249, 0.4058, 0.3631]], "relaxed_in": "r²SCAN+U+rVV10 (U = 2.7 eV on Mo)", "starting_structure": "a calculated one from the Materials Project"}, "notes_on_the_results": {"notes": ["The crystal was relaxed again in BEEF-vdW, from its ground state's magnetic order, and its volume grew by 19.1%.", "Formation energy: −2.567 eV per atom, with a spread of 0.205, from bcc Mo (space group Im-3m) and F₂ molecules.", "In BEEF-vdW the crystal relaxed again to a c axis 9% longer than its ground state's. So a difference from a value for the ground state's structure may be partly the structure's."], "on_the_method": {"uncertainty_of_the_calculation": {"formation energy": "0.2 eV per atom"}}}, "run_times": {"this_calculation": ["VASP, BEEF-vdW single point, 2 runs (24 atoms, spin-polarised): 2.3 min (16 k-points, light settings) and 7.7 min (72 k-points) on 32 vCPUs (AMD EPYC).", "The learned potential PET-OMat, finite-difference Hessian to precondition DFT's relaxation, 3 runs (24 atoms): 11 to 13 s each on 4 vCPUs (AMD EPYC), summing to 36 s.", "VASP, BEEF-vdW relaxation, 3 runs (24 atoms, spin-polarised): from 14 min (30 k-points, 3 steps) to 35 min (36 k-points, 10 steps) on 32 vCPUs (AMD EPYC), summing to 65 min.", "VASP, BEEF-vdW single point with its error ensemble (24 atoms, 54 k-points, spin-polarised): 3.6 min on 32 vCPUs (Intel Xeon).", "VASP, BEEF-vdW single point with its error ensemble, 2 runs: 14 s (1 atom, 19×19×19 k-mesh) and 3.0 min (2 atoms, 1 k-point) on 16 vCPUs.", "Together these used 43 vCPU-hours."]}}